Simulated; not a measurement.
{"formula": "Na2NdDyS4", "space_group": "P2/m", "property": "effective masses", "method": {"name": "r²SCAN without spin–orbit coupling or phonons, as the bare bands' conductivity masses, averaged over each edge's carriers at 300 K", "program": "Our DFT code and BoltzTraP2 26.3.1", "known_error": "We have no test with 4f electrons in the core, and in our tests against HSE06 with spin–orbit coupling, r²SCAN's mean masses were 8% off for the electrons of 12 semiconductors and 13% off for the holes of nine, which were mostly too light."}, "notes": ["A carrier's mass is the harmonic mean over directions.", "The distance to the next band is the least at one k-point, among the states within 0.1 eV of the edge.", "Real 4f levels, which are left out, can lie within the gap, and then take the place of a band edge.", "Coordinates of k are in the reciprocal axes of the conventional cell.", "The remaining notes are on the crystal's structure and ground state.", "Nd and Dy are calculated as trivalent, with their 4f electrons held in the core, so those moments and levels are left out. Their PAW files are pslibrary's, regenerated with an added f projector that was set by agreement with VASP.", "The gap in r²SCAN is usually too narrow, but the 4f levels that are left out, above all Pr's and Tb's, can really lie inside a wide gap, and make the real one narrower still."], "values": {"electron_mass_mₑ": 0.58, "electron_masses_by_direction_mₑ": {"along b": 0.51, "along a": 0.52, "normal to the ab plane": 0.78}, "electron_density_of_states_mass_mₑ": 0.91, "effective_density_of_conduction_states_at_300_K_per_cm3": 2.2e+19, "conduction_bottom_at": "zone-boundary point k = (0.5, 0.5, −0.5)", "distance_to_the_next_conduction_band_eV": 0.05, "hole_mass_mₑ": 1.3, "hole_masses_by_direction_mₑ": {"at 8° from the normal to the bc plane": 1.3, "along b": 1.3, "at 8° from c": 1.4}, "hole_density_of_states_mass_mₑ": 2.8, "effective_density_of_valence_states_at_300_K_per_cm3": 1.2e+20, "valence_top_at": "Γ", "distance_to_the_next_valence_band_eV": 0.0}, "structure": {"cell": {"a": 7.013, "b": 4.046, "c": 7.034, "beta": 109.41}, "sites": [["Na", "1a", 0, 0, 0], ["Na", "1e", 0.5, 0.5, 0], ["Nd", "1f", 0, 0.5, 0.5], ["Dy", "1g", 0.5, 0, 0.5], ["S", "2m", 0.2528, 0, 0.7336], ["S", "2n", 0.2645, 0.5, 0.2703]], "relaxed_in": "r²SCAN", "starting_structure": "a calculated one from the Alexandria database"}, "ground_state": {"method": "r²SCAN", "program": "our DFT code", "energy_above_hull_meV_per_atom": 6, "magnetic_order_without_4f_moments": "none"}, "run_times": {"this_property": ["Our DFT code, r²SCAN single point with band energies, 2 runs (8 atoms, 54 k-points): 9 s (bands at 14 k-points) and 14 s (bands at 78 k-points) on 4 vCPUs (Intel Xeon).", "Our DFT code, r²SCAN single point with band energies, 4 runs (8 atoms, 54 k-points): from 6 s (bands at 256 k-points) to 10 s (bands at 320 k-points) on 16 vCPUs (Intel Xeon), summing to 29 s.", "BoltzTraP2, band interpolation and Boltzmann transport (8 atoms, 5 bands, 609 irreducible k-points): 33 s on 4 vCPUs (AMD EPYC).", "Together these used 11 vCPU-minutes."]}}